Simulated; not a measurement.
{"formula": "Fr3Am(PO4)2", "space_group": "P-3m1", "property": "altermagnetism and spin splitting", "method": {"name": "r²SCAN", "program": "dft", "known_error": "Its classing of a given order agreed with a second analysis for all 137 antiferromagnets in our tests, so it is as sure as the calculated order and structure."}, "notes": ["These values belong to the calculated collinear order, which may well not be the real one, and another order would have others.", "The values leave out spin–orbit coupling.", "The remaining notes are on the crystal's structure and ground state.", "Nearly all the compounds of Am and Fr from which the hull is built are copies of like elements' compounds, so a missing competing phase is likelier than usual.", "A partly filled 5f shell has several states in r²SCAN, and a calculation can end in one that is up to 0.1 eV per atom above the lowest, with another gap and another ranking of the magnetic orders. In our tests against measurement, r²SCAN bound trivalent americium too weakly, by about 0.8 eV for each Am atom, and tetravalent by 0.4. So it can make americium divalent where it really isn't.", "The moments on americium are the spins alone, without the orbital moment. In trivalent americium, the usual kind, the orbital moment cancels the spin, so americium may really have no moment.", "r²SCAN puts the filled 5f levels of americium too high and the empty ones too low, so the real gap may be much wider than r²SCAN's, as it was by 1.5 to 2 eV in our tests of three dioxides.", "With spin–orbit coupling a gap in r²SCAN is usually too narrow, so it needn't be nearer the real one than the gap without.", "r²SCAN can choose the wrong magnetic order, or give one to a crystal that really has none."], "caution": "The crystal's structure or ground state is in some doubt; see the notes after the results.", "values": {"is_altermagnet": false, "largest_spin_moment_within_a_sphere_μB": 5.46}, "structure": {"cell": {"a": 5.966, "c": 8.664}, "sites": [["Fr", "1a", 0, 0, 0], ["Fr", "2d", "1/3", "2/3", 0.2344], ["Am", "1b", 0, 0, 0.5], ["P", "2d", "1/3", "2/3", 0.708], ["O", "2d", "1/3", "2/3", 0.884], ["O", "6i", 0.1916, 0.8084, 0.6475]], "relaxed_in": "r²SCAN", "starting_structure": "a guess, made by putting other elements into another crystal's structure, with its cell estimated from like compounds, by learned potentials and a fit to DFT's volumes"}, "ground_state": {"method": "r²SCAN", "program": "dft", "energy_above_hull_meV_per_atom": 0, "magnetic_order": "antiferromagnetic", "kind_of_order_is_decided_in_this_method": false}, "notes_on_the_results": {"notes": ["In the calculated order, spins are opposed in 2/3 of the Am–Am pairs at 5.97 Å. The real crystal's pattern can be another.", "It isn't an altermagnet, since a translation takes one spin's atoms to the other's, which makes the two spins' bands the same at every k-point. None of the orders that were searched is one.", "The remaining notes are on the crystal's structure and ground state.", "The magnetic order is undecided, since the lowest states are too close to rank with confidence.", "The gap depends on the order: in r²SCAN and on the same k-points, another state, with a net moment of 6.0 μB per formula unit, has a gap that is 0.08 eV narrower.", "The ground state's band edges weren't searched for again with spin–orbit coupling, so its gap with that may be too wide."]}}